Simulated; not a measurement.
{"film": "amorphous InGaZnO₄ (cooled at 270 K/ps)", "defect": "an oxygen vacancy", "method": "Plane-wave PAW DFT in VASP 6.6.1, with the potentials In_d, Ga_d_GW, Zn, O and H, at 450 eV, in a periodic amorphous cell of about 72 metal atoms, made self-consistent at the one k-point (¼, ¼, ¼). Each run begins with a rough one in PBEsol, which in a charged cell gives a BRMIX warning, as it starts from neutral atoms. Every run is a single point at a structure that r²SCAN relaxed in our DFT code, in a cell that a learned potential had quenched. A defect's structure is a minimum from a search about one site. It needn't be the lowest there, nor its charge the stable one. The cell has one defect for about 100 O, and a uniform background cancels any charge. Its O are matched to the perfect film's by the least movement, which also names any vacant site, and a distance from the defect is from the nearest of that site and its H. r²SCAN and LAK are meta-GGAs, and HSE06 is a screened hybrid. A quadrupole coupling, as NMR sees it, is C_Q = eQV_zz/h, where V_zz is the largest principal value in size of the electric field gradient at the nucleus, with the atoms at rest and no spin. η is that tensor's asymmetry, from 0 to 1, and near 1 the sign of C_Q means little. Q is 2.85783 for ²H, −25.58 for ¹⁷O, 772 for ¹¹⁵In, 107 for ⁷¹Ga and 122 for ⁶⁷Zn, in mb (Pyykkö, Mol. Phys. 116, 1328, 2018), the last good to 8%. The cores are frozen, so their polarisation is left out. The atoms described are any H, any hydroxyl's O, the nearest metal to any H on metal and, where electrons are trapped, the nearby metal or pair of metals whose spheres gain most s electrons in r²SCAN. Beside an H, those must also match the metals that hold the electrons in our DFT code. If that leaves no O or no metal, the most changed one is added, which is that within 4 Å whose 1s level the defect moves most, up or down. In, Ga and Zn count as bonded to O within 2.65, 2.35 and 2.5 Å, and to H within 2.45, 2.2 and 2.25, and H to O within 1.3.", "film's_making": "The film is modelled by 8 cubic, periodic and stoichiometric cells of 168 atoms, with no surface and no hydrogen of their own. A learned potential cooled each from a melt, at 270 K/ps from 1,900 to 700 K, at no pressure. r²SCAN relaxed the cells to zero pressure, though a cube keeps a shear stress of about 1 GPa, and aged them: it put a vacancy (neutral, and +2) or a proton at each O, or a hydride beside each metal atom, relaxed, undid that and relaxed again, and kept any form that was over 0.04 eV lower with no O–O or metal–metal bond. A wider search can still find lower ones. A sputtered or ALD film isn't made so, and its structure may differ.", "known_errors": "Against PySCF's r²SCAN with all electrons in 11 small molecules, the gradients at In, Ga and Zn were on average 10 to 12% too small with the usual potentials, and 2 to 4% with semicore ones, which free the next s and p shells. With either they were about 4% too small at O, and 3% too large at H. In four cells of amorphous InGaZnO₄, semicore potentials raised In's by 10%, Ga's by 9% and Zn's by 4%. No value here is corrected for that. In five defects' cells with the usual potentials, a cutoff of 600 eV or four k-points moved an element's in r²SCAN by under 1% on average. No larger cell was tried, and no second code has repeated a film.", "lab_check": "Against seven measured couplings of Zn, Ga and O in crystalline oxides and hydroxides, r²SCAN's median miss was 20%, which misses our bar of 15%, LAK's 20% and HSE06's 18%. r²SCAN's were 20 to 26% too small at three Ga, 43% at the one Zn, and up to 17% too large at three O. With semicore potentials, which we tried afterwards, its median miss was 18%. We found none at In or H, or in a film.", "series": "Quadrupole couplings: oxygen vacancies in amorphous InGaZnO₄ (cooled at 270 K/ps)", "cell": {"name": "cell 1, site 118", "atoms_with_no_defect": "In24 Ga24 Zn24 O96", "side_Å": 13.06, "film's_density_g/cm³": 5.75}, "charge": "+2", "metals_about_the_vacant_site_in_the_perfect_film": "InGaZn", "atoms_within_4_Å_of_the_defect_or_described_below,_by_their_numbers_in_this_cell,_xyz_in_Å": "the vacant site: 0.00 0.00 0.00; Zn 49: -0.56 0.86 -1.75; In 13: -0.49 2.00 1.13; O 159: 1.40 1.19 -1.49; Ga 39: 2.33 -0.21 -0.81; O 143: -2.30 0.06 -1.43; O 141: -1.17 2.40 -0.68; O 162: -1.85 -1.20 1.68; O 131: 2.58 -0.62 0.92; O 121: 1.60 2.06 1.36; O 85: 1.71 -1.46 -2.01; Zn 57: -3.02 -0.73 0.12; O 132: -0.65 1.03 2.94; In 17: 1.90 0.37 2.68; O 125: 0.61 -3.26 0.42; Zn 60: -1.34 -2.94 1.04; O 89: -0.33 0.27 -3.54; O 129: 1.33 -1.69 2.96; Ga 28: -1.86 -0.33 3.28; Ga 30: 2.09 2.87 -1.49; In 9: 2.43 -2.76 1.43", "nuclei": [{"nucleus": "¹⁷O of atom 159", "is": "the most changed O within 4 Å", "neighbours_(and_how_many_O_each_metal_has)": "Ga at 1.81 Å (4 O), Ga at 1.82 Å (4 O), Zn at 2.00 Å (4 O)", "from_the_defect_Å": 2.37, "in_the_perfect_film": "Ga at 1.80 Å (4 O), Ga at 1.86 Å (4 O), In at 2.38 Å (6 O)", "moved_from_there_Å": 0.73, "in_the_perfect_film_in_r²SCAN": {"C_Q_MHz": 4.63, "η": 0.59}, "C_Q_MHz": {"r²SCAN": 5.09, "LAK": 4.79, "HSE06": 5.24}, "η": {"r²SCAN": 0.51, "LAK": 0.53, "HSE06": 0.53}}, {"nucleus": "¹¹⁵In of atom 13", "is": "the most changed metal within 4 Å", "neighbours": "O at 1.98, 2.06, 2.10 and 2.12 Å; nearest metal Ga at 2.95 Å", "from_the_defect_Å": 2.35, "in_the_perfect_film": "O at 2.05, 2.09, 2.10, 2.12 and 2.22 Å; nearest metal Zn at 2.92 Å", "moved_from_there_Å": 0.26, "in_the_perfect_film_in_r²SCAN": {"C_Q_MHz": -209, "η": 0.89}, "C_Q_MHz": {"r²SCAN": -405, "LAK": -399, "HSE06": -437}, "η": {"r²SCAN": 0.48, "LAK": 0.47, "HSE06": 0.47}}], "other_atoms_within_4_Å": {"columns": "the atom (and its neighbours), its distance from the defect in Å, C_Q in MHz in the perfect film in r²SCAN, the same here in r²SCAN, LAK and HSE06, and η here in r²SCAN", "rows": ["Zn 49 (4 O) 2.03 25.8 46.6 47.2 46.7 0.18", "Ga 39 (4 O) 2.48 15.8 -21.9 -22.0 -22.8 0.88", "O 143 (GaZn2) 2.70 -4.95 5.69 5.34 5.85 0.51", "O 141 (InZn2, was InZn3) 2.76 1.87 -5.39 -5.23 -5.62 1.00", "O 162 (GaZn2) 2.77 4.99 4.66 4.33 4.86 0.63", "O 131 (In2GaZn) 2.81 -2.66 -2.85 -2.71 -2.93 0.21", "O 121 (In3) 2.94 4.05 5.03 4.78 5.19 0.50", "O 85 (In3Ga) 3.02 1.80 2.50 2.32 2.58 0.68", "Zn 57 (4 O) 3.11 21.8 19.3 19.7 19.8 0.55", "O 132 (InGa2) 3.18 4.77 4.18 3.89 4.34 0.27", "In 17 (5 O) 3.31 -144 -155 -152 -162 0.93", "O 125 (In2GaZn) 3.35 -0.90 0.97 0.86 1.04 0.94", "Zn 60 (4 O) 3.39 -31.0 -33.8 34.2 -35.4 0.98", "O 89 (InGaZn) 3.56 5.10 4.63 4.22 4.83 0.08", "O 129 (In2Ga) 3.66 5.88 5.83 5.34 6.11 0.18", "Ga 28 (4 O) 3.78 -7.9 -8.2 -8.3 -8.8 0.92", "Ga 30 (4 O) 3.85 -17.7 -14.0 -13.9 -14.5 0.79", "In 9 (6 O) 3.94 157 149 146 159 0.23"]}, "run_times": ["r²SCAN ground state, with core levels and field gradients, in VASP, 2 runs (167 to 168 atoms): 793 to 829 s each on 16 vCPUs (AMD EPYC, Intel Xeon).", "LAK ground state, with core levels and field gradients, in VASP (167 atoms): 805 s on 16 vCPUs (AMD EPYC).", "HSE06 ground state, with core levels and field gradients, in VASP (167 atoms): 3,343 s on 16 vCPUs (AMD EPYC)."]}